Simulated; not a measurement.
{"series": "Crystals in P6_3/mmc with 2 C, 2 In and 4 X in the primitive cell: Hall coefficients", "what_changes": "the element X, and at times its site or the structure's type", "about": "These values are gathered from the members' own records, and the series may have further members that aren't given here. A pair of members is compared in the methods that have both. The methods disagree on it if two put it in opposite orders, each by more than any stated margin, and it's otherwise too close to tell if one is within that margin. Signs are counted likewise. A percentage is null where the mean size is within the margin. Agreement between methods doesn't show that they're right.", "quantities": [{"quantity": "the mean weak-field Hall coefficient at 295 K, for equal mean free paths, in 1e-10 m³/C", "methods_and_checks": ["Plane-wave PAW DFT, on perfect crystals at zero pressure, some of which may really be disordered, or stable only at another pressure or temperature. The main method is r²SCAN. Every method takes the main one's 0 K lattice. The transport is semiclassical, and the scattering isn't calculated: all states are assumed to have equal paths. The mean is a third of the Hall tensor's trace, and is negative for electrons. Our Hall coefficients missed their lab check, which was fixed beforehand for equal paths. In 15 nonmagnetic compounds at room temperature, two of them silicides and none an aluminide, the main method's differed from the measured ones by a median 59%, with one sign wrong, and 5 of 14 elements' signs were wrong too. For equal times the compounds' differed by 57%, with no sign wrong. With the phonons' own scattering they differed by 39%, with no sign wrong, in the 14 that gave a value. Most of the measurements are of films or were read off figures, and three doubtful ones were left out. Other studies of three of our worst misses, which we looked for only afterwards, differ from those used by up to tenfold and lie nearer to ours, so these figures may overstate our errors up to twofold."], "members": [{"member": "Ti2InC (P6_3/mmc)", "note": "In HSE06 the program warned of a possible lower state, with a gap or unpaired spins, though true metals can get that warning too. None was searched for. The mean Hall coefficient's sign depends on the scattering: r²SCAN's for equal paths is the opposite of that for equal times and the phonons' own scattering in r²SCAN, and so may be wrong. In r²SCAN its bands' parts of the mean Hall coefficient for equal paths nearly cancel, so unequal scattering could change even its sign. In r²SCAN its ρλ differs 5.3-fold between directions, so a polycrystal's Hall coefficient can lie far from this mean.", "r²SCAN": 0.156, "PBEsol": 1.01, "LAK": -0.774, "HSE06": -0.465, "r²SCAN with spin–orbit coupling": -0.025}, {"member": "Zr2InC (P6_3/mmc)", "note": "In HSE06 the program warned of a possible lower state, with a gap or unpaired spins, though true metals can get that warning too. None was searched for. The mean Hall coefficient's sign depends on the scattering: r²SCAN's for equal paths is the opposite of that for equal times, and so may be wrong. In r²SCAN its bands' parts of the mean Hall coefficient for equal paths nearly cancel, so unequal scattering could change even its sign. In r²SCAN its ρλ differs 4.8-fold between directions, so a polycrystal's Hall coefficient can lie far from this mean.", "r²SCAN": 1.28, "PBEsol": 2.65, "LAK": 0.755, "HSE06": 1.47, "r²SCAN with spin–orbit coupling": 1.14}, {"member": "Nb2InC (P6_3/mmc)", "note": "In HSE06 the program warned of a possible lower state, with a gap or unpaired spins, though true metals can get that warning too. None was searched for.", "r²SCAN": -0.916, "PBEsol": -1.37, "LAK": -0.431, "HSE06": -0.991, "r²SCAN with spin–orbit coupling": -0.729}, {"member": "Hf2InC (P6_3/mmc)", "note": "In HSE06 the program warned of a possible lower state, with a gap or unpaired spins, though true metals can get that warning too. None was searched for. The mean Hall coefficient's sign depends on the scattering: r²SCAN's for equal paths is the opposite of that for equal times and the phonons' own scattering in r²SCAN, and so may be wrong. In r²SCAN its bands' parts of the mean Hall coefficient for equal paths nearly cancel, so unequal scattering could change even its sign. In r²SCAN its ρλ differs 4.2-fold between directions, so a polycrystal's Hall coefficient can lie far from this mean.", "r²SCAN": 0.84, "PBEsol": 1.71, "LAK": 0.426, "HSE06": 0.988, "r²SCAN with spin–orbit coupling": 0.426}], "agreement": {"margin": 0.05, "all methods": {"on_each_member's_sign": {"agree": 3, "disagree": 1}, "on_each_pair's_order": {"agree": 5, "disagree": 1}}, "PBEsol against r²SCAN": {"on_each_member's_sign": {"agree": 4, "disagree": 0}, "on_each_pair's_order": {"agree": 6, "disagree": 0}, "mean_difference": 0.66, "mean_absolute_difference_as_percent_of_the_mean_size": 111.2, "mean_absolute_difference_in_changes_between_members_as_percent_of_their_mean_size": 75.5}, "LAK against r²SCAN": {"on_each_member's_sign": {"agree": 3, "disagree": 1}, "on_each_pair's_order": {"agree": 5, "disagree": 1}, "mean_difference": -0.346, "mean_absolute_difference_as_percent_of_the_mean_size": 73.7, "mean_absolute_difference_in_changes_between_members_as_percent_of_their_mean_size": 59.9}, "HSE06 against r²SCAN": {"on_each_member's_sign": {"agree": 3, "disagree": 1}, "on_each_pair's_order": {"agree": 6, "disagree": 0}, "mean_difference": -0.0895, "mean_absolute_difference_as_percent_of_the_mean_size": 32.4, "mean_absolute_difference_in_changes_between_members_as_percent_of_their_mean_size": 36.5}, "r²SCAN with spin–orbit coupling against r²SCAN": {"on_each_member's_sign": {"agree": 3, "disagree": 0, "too_close_to_tell": 1}, "on_each_pair's_order": {"agree": 6, "disagree": 0}, "mean_difference": -0.137, "mean_absolute_difference_as_percent_of_the_mean_size": 28.9, "mean_absolute_difference_in_changes_between_members_as_percent_of_their_mean_size": 25.4}}}, {"quantity": "the mean weak-field Hall coefficient at 295 K, for equal relaxation times, in 1e-10 m³/C", "methods_and_checks": ["Plane-wave PAW DFT, on perfect crystals at zero pressure, some of which may really be disordered, or stable only at another pressure or temperature. The main method is r²SCAN. Every method takes the main one's 0 K lattice. The transport is semiclassical, and the scattering isn't calculated: all states are assumed to have equal times. The mean is a third of the Hall tensor's trace, and is negative for electrons. Our Hall coefficients missed their lab check, which was fixed beforehand for equal paths. In 15 nonmagnetic compounds at room temperature, two of them silicides and none an aluminide, the main method's differed from the measured ones by a median 59%, with one sign wrong, and 5 of 14 elements' signs were wrong too. For equal times the compounds' differed by 57%, with no sign wrong. With the phonons' own scattering they differed by 39%, with no sign wrong, in the 14 that gave a value. Most of the measurements are of films or were read off figures, and three doubtful ones were left out. Other studies of three of our worst misses, which we looked for only afterwards, differ from those used by up to tenfold and lie nearer to ours, so these figures may overstate our errors up to twofold."], "members": [{"member": "Ti2InC (P6_3/mmc)", "note": "In HSE06 the program warned of a possible lower state, with a gap or unpaired spins, though true metals can get that warning too. None was searched for. The mean Hall coefficient's sign depends on the scattering: r²SCAN's for equal paths is the opposite of that for equal times and the phonons' own scattering in r²SCAN, and so may be wrong. In r²SCAN its bands' parts of the mean Hall coefficient for equal paths nearly cancel, so unequal scattering could change even its sign. In r²SCAN its ρλ differs 5.3-fold between directions, so a polycrystal's Hall coefficient can lie far from this mean.", "r²SCAN": -4.71, "PBEsol": -3.32, "LAK": -5.51, "HSE06": -4.59, "r²SCAN with spin–orbit coupling": -5.0}, {"member": "Zr2InC (P6_3/mmc)", "note": "In HSE06 the program warned of a possible lower state, with a gap or unpaired spins, though true metals can get that warning too. None was searched for. The mean Hall coefficient's sign depends on the scattering: r²SCAN's for equal paths is the opposite of that for equal times, and so may be wrong. In r²SCAN its bands' parts of the mean Hall coefficient for equal paths nearly cancel, so unequal scattering could change even its sign. In r²SCAN its ρλ differs 4.8-fold between directions, so a polycrystal's Hall coefficient can lie far from this mean.", "r²SCAN": -1.9, "PBEsol": -0.285, "LAK": -2.95, "HSE06": -2.18, "r²SCAN with spin–orbit coupling": -1.34}, {"member": "Nb2InC (P6_3/mmc)", "note": "In HSE06 the program warned of a possible lower state, with a gap or unpaired spins, though true metals can get that warning too. None was searched for.", "r²SCAN": -2.75, "PBEsol": -2.94, "LAK": -2.6, "HSE06": -2.73, "r²SCAN with spin–orbit coupling": -2.58}, {"member": "Hf2InC (P6_3/mmc)", "note": "In HSE06 the program warned of a possible lower state, with a gap or unpaired spins, though true metals can get that warning too. None was searched for. The mean Hall coefficient's sign depends on the scattering: r²SCAN's for equal paths is the opposite of that for equal times and the phonons' own scattering in r²SCAN, and so may be wrong. In r²SCAN its bands' parts of the mean Hall coefficient for equal paths nearly cancel, so unequal scattering could change even its sign. In r²SCAN its ρλ differs 4.2-fold between directions, so a polycrystal's Hall coefficient can lie far from this mean.", "r²SCAN": -2.65, "PBEsol": -1.64, "LAK": -3.09, "HSE06": -2.66, "r²SCAN with spin–orbit coupling": -1.28}], "agreement": {"margin": 0.05, "all methods": {"on_each_member's_sign": {"agree": 4, "disagree": 0}, "on_each_pair's_order": {"agree": 3, "disagree": 3}}, "PBEsol against r²SCAN": {"on_each_member's_sign": {"agree": 4, "disagree": 0}, "on_each_pair's_order": {"agree": 6, "disagree": 0}, "mean_difference": 0.956, "mean_absolute_difference_as_percent_of_the_mean_size": 35.0, "mean_absolute_difference_in_changes_between_members_as_percent_of_their_mean_size": 67.9}, "LAK against r²SCAN": {"on_each_member's_sign": {"agree": 4, "disagree": 0}, "on_each_pair's_order": {"agree": 4, "disagree": 2}, "mean_difference": -0.535, "mean_absolute_difference_as_percent_of_the_mean_size": 20.3, "mean_absolute_difference_in_changes_between_members_as_percent_of_their_mean_size": 46.4}, "HSE06 against r²SCAN": {"on_each_member's_sign": {"agree": 4, "disagree": 0}, "on_each_pair's_order": {"agree": 6, "disagree": 0}, "mean_difference": -0.0375, "mean_absolute_difference_as_percent_of_the_mean_size": 3.6, "mean_absolute_difference_in_changes_between_members_as_percent_of_their_mean_size": 14.4}, "r²SCAN with spin–orbit coupling against r²SCAN": {"on_each_member's_sign": {"agree": 4, "disagree": 0}, "on_each_pair's_order": {"agree": 5, "disagree": 1}, "mean_difference": 0.452, "mean_absolute_difference_as_percent_of_the_mean_size": 19.9, "mean_absolute_difference_in_changes_between_members_as_percent_of_their_mean_size": 63.0}}}, {"quantity": "the mean weak-field Hall coefficient at 295 K, for the phonons' own scattering, in 1e-10 m³/C", "methods_and_checks": ["Plane-wave PAW DFT, on perfect crystals at zero pressure, some of which may really be disordered, or stable only at another pressure or temperature. The main method is r²SCAN. The linearised Boltzmann equation was solved at 295 K, at each functional's own 0 K lattice and without spin–orbit coupling, with harmonic phonons and their couplings from density-functional perturbation theory. It leaves out thermal expansion, anharmonicity, defects and all other scattering. The mean is a third of the Hall tensor's trace, and is negative for electrons. Our Hall coefficients missed their lab check, which was fixed beforehand for equal paths. In 15 nonmagnetic compounds at room temperature, two of them silicides and none an aluminide, the main method's differed from the measured ones by a median 59%, with one sign wrong, and 5 of 14 elements' signs were wrong too. For equal times the compounds' differed by 57%, with no sign wrong. With the phonons' own scattering they differed by 39%, with no sign wrong, in the 14 that gave a value. Most of the measurements are of films or were read off figures, and three doubtful ones were left out. Other studies of three of our worst misses, which we looked for only afterwards, differ from those used by up to tenfold and lie nearer to ours, so these figures may overstate our errors up to twofold."], "members": [{"member": "Ti2InC (P6_3/mmc)", "note": "In HSE06 the program warned of a possible lower state, with a gap or unpaired spins, though true metals can get that warning too. None was searched for. In r²SCAN its ρλ differs 5.3-fold between directions, so a polycrystal's Hall coefficient can lie far from this mean.", "r²SCAN": -1.28}, {"member": "Zr2InC (P6_3/mmc)", "note": "In HSE06 the program warned of a possible lower state, with a gap or unpaired spins, though true metals can get that warning too. None was searched for. In r²SCAN its ρλ differs 4.8-fold between directions, so a polycrystal's Hall coefficient can lie far from this mean.", "r²SCAN": 0.905}, {"member": "Nb2InC (P6_3/mmc)", "note": "In HSE06 the program warned of a possible lower state, with a gap or unpaired spins, though true metals can get that warning too. None was searched for.", "r²SCAN": -2.66}, {"member": "Hf2InC (P6_3/mmc)", "note": "In HSE06 the program warned of a possible lower state, with a gap or unpaired spins, though true metals can get that warning too. None was searched for. In r²SCAN its ρλ differs 4.2-fold between directions, so a polycrystal's Hall coefficient can lie far from this mean.", "r²SCAN": -0.238}]}, {"quantity": "the transverse magnetoresistance at 295 K, in 10 T and for a path of 10 nm, in %", "methods_and_checks": ["Plane-wave PAW DFT, on perfect crystals at zero pressure, some of which may really be disordered, or stable only at another pressure or temperature. The main method is r²SCAN. Every method takes the main one's 0 K lattice. The transport is semiclassical, and the scattering isn't calculated: all states are assumed to have equal paths. It's a mean over three axes at right angles, and has no lab check."], "members": [{"member": "Ti2InC (P6_3/mmc)", "note": "In HSE06 the program warned of a possible lower state, with a gap or unpaired spins, though true metals can get that warning too. None was searched for.", "r²SCAN": 0.9, "PBEsol": 0.82, "LAK": 0.91, "HSE06": 0.85, "r²SCAN with spin–orbit coupling": 1.6}, {"member": "Zr2InC (P6_3/mmc)", "note": "In HSE06 the program warned of a possible lower state, with a gap or unpaired spins, though true metals can get that warning too. None was searched for.", "r²SCAN": 1.9, "PBEsol": 1.5, "LAK": 1.6, "HSE06": 1.4, "r²SCAN with spin–orbit coupling": 2.5}, {"member": "Nb2InC (P6_3/mmc)", "note": "In HSE06 the program warned of a possible lower state, with a gap or unpaired spins, though true metals can get that warning too. None was searched for.", "r²SCAN": 1.1, "PBEsol": 1.0, "LAK": 1.0, "HSE06": 1.0, "r²SCAN with spin–orbit coupling": 1.5}, {"member": "Hf2InC (P6_3/mmc)", "note": "In HSE06 the program warned of a possible lower state, with a gap or unpaired spins, though true metals can get that warning too. None was searched for.", "r²SCAN": 1.5, "PBEsol": 1.3, "LAK": 1.3, "HSE06": 1.3, "r²SCAN with spin–orbit coupling": 2.0}], "agreement": {"margin": 0.01, "all methods": {"on_each_member's_sign": {"agree": 4, "disagree": 0}, "on_each_pair's_order": {"agree": 5, "disagree": 1}}, "PBEsol against r²SCAN": {"on_each_member's_sign": {"agree": 4, "disagree": 0}, "on_each_pair's_order": {"agree": 6, "disagree": 0}, "mean_difference": -0.195, "mean_absolute_difference_as_percent_of_the_mean_size": 14.4, "mean_absolute_difference_in_changes_between_members_as_percent_of_their_mean_size": 31.2}, "LAK against r²SCAN": {"on_each_member's_sign": {"agree": 4, "disagree": 0}, "on_each_pair's_order": {"agree": 6, "disagree": 0}, "mean_difference": -0.147, "mean_absolute_difference_as_percent_of_the_mean_size": 11.3, "mean_absolute_difference_in_changes_between_members_as_percent_of_their_mean_size": 30.3}, "HSE06 against r²SCAN": {"on_each_member's_sign": {"agree": 4, "disagree": 0}, "on_each_pair's_order": {"agree": 6, "disagree": 0}, "mean_difference": -0.213, "mean_absolute_difference_as_percent_of_the_mean_size": 15.7, "mean_absolute_difference_in_changes_between_members_as_percent_of_their_mean_size": 42.6}, "r²SCAN with spin–orbit coupling against r²SCAN": {"on_each_member's_sign": {"agree": 4, "disagree": 0}, "on_each_pair's_order": {"agree": 5, "disagree": 1}, "mean_difference": 0.55, "mean_absolute_difference_as_percent_of_the_mean_size": 40.7, "mean_absolute_difference_in_changes_between_members_as_percent_of_their_mean_size": 29.4}}}]}